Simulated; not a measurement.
{"formula": "EuNi2Sb2", "space_group": "I4/mmm", "property": "plasma frequency and Fermi velocity", "method": {"name": "r²SCAN", "program": "The DFT code and BoltzTraP2 26.3.1", "known_error": "In our tests on 28 metals, its plasma frequencies missed the measured ones by 13% in the median and were mostly too high, most of all in the magnets Fe and FeSn, at 1.7 and 2.6 times the measured."}, "notes": ["BoltzTraP2 interpolated the bands from 252 irreducible k-points. The sums over the Fermi surface are at 300 K, without spin–orbit coupling. The plasma frequency is Drude's, unscreened. All electrons are taken to have one mean free path λ, which isn't calculated. Correlations that make electrons heavier are left out.", "These are the figures of the magnetic order that is given, and can change much with that order.", "The remaining notes are on the crystal's structure and ground state.", "A real form can lie above another if it is made at high pressure or temperature. DFT can also misrank two forms, as r²SCAN puts rutile above anatase, and hcp Co above bcc.", "r²SCAN puts Eu's filled 4f levels too high, which narrows the gap of a compound of divalent Eu or closes it, and its volume can be 5% too small.", "r²SCAN can choose the wrong magnetic order in a metal."], "caution": "The crystal's structure or ground state is in some doubt; see the notes after the results.", "structure": {"cell": {"a": 4.378, "c": 10.713}, "sites": [["Eu", "2a", 0, 0, 0], ["Ni", "4d", 0, 0.5, 0.25], ["Sb", "4e", 0, 0, 0.3621]], "relaxed_in": "r²SCAN", "starting_structure": "a calculated one from the Materials Project"}, "values": {"plasma_frequency_eV": 3.92, "rms_fermi_velocity_1e5_m_per_s": 4.74, "resistivity_times_mean_free_path_1e-16_ohm_m2": 15.7, "lowest_plasma_frequency_eV": 3.89, "highest_plasma_frequency_eV": 3.97, "resistivity_times_mean_free_path_along_best_axis_1e-16_ohm_m2": 15.6, "resistivity_times_mean_free_path_along_worst_axis_1e-16_ohm_m2": 15.8}, "ground_state": {"method": "r²SCAN", "program": "dft", "energy_above_hull_meV_per_atom": 24, "magnetic_order": "antiferromagnetic"}, "notes_on_the_results": {"notes": ["The plasma frequency is 3.89 eV in the ab plane and 3.97 along c, with a root mean square of 3.92. On their own k-mesh, these sums have 0.54 states per eV and atom at the Fermi level.", "The resistivity times λ is 15.6 × 10⁻¹⁶ Ω m² in the ab plane and 15.8 along c, with a harmonic mean of 15.7.", "The remaining notes are on the crystal's structure and ground state.", "The crystal lies 24 meV per atom above another structure of this formula, one built by analogy with a form of PrNi₂Sb₂, in space group P4/nmm.", "Spin–orbit coupling takes the ground state's density of states at the Fermi level from 0.56 to 0.68 per eV per atom."]}, "run_times": {"this_property": ["r²SCAN single point with band energies, 5 runs (10 atoms, 432 k-points, spin-polarised): from 24 s (bands at 105 k-points) to 53 s (bands at 252 k-points) on 16 vCPUs (AMD EPYC), summing to 3.2 min.", "BoltzTraP2, band interpolation and Boltzmann transport, 3 runs (10 atoms, 26 bands): from 10 s (50 irreducible k-points) to 12 s (252 irreducible k-points) on 4 vCPUs, summing to 34 s.", "Together these used 54 vCPU-minutes."]}}